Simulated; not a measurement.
{"formula": "CsK2OCl", "space_group": "P4/mmm", "property": "refractive index and optical absorption", "method": {"name": "r²SCAN+rVV10 by independent particles, moved to HSE06's gap, without excitons, local fields, phonons or spin–orbit coupling", "program": "dft", "known_error": "In our tests on 54 crystals with direct gaps over 1.2 eV, it missed the refractive index measured below the gap by 3% on average, while Abbe numbers were about a quarter too high, and absorption near the edge was often only half the measured."}, "notes": ["The onsets share the error of HSE06's gap. In our tests on 150 semiconductors to which it gave 1 to 4 eV, HSE06 missed the measured gap by 0.3 eV on average, and was up to about 1 eV too narrow in ionic ones."], "caution": "Some of these results are doubtful; see the notes after them.", "structure": {"cell": {"a": 5.139, "c": 5.696}, "sites": [["Cs", "1a", 0, 0, 0], ["K", "2e", 0, 0.5, 0.5], ["O", "1b", 0, 0, 0.5], ["Cl", "1c", 0.5, 0.5, 0]], "relaxed_in": "r²SCAN+rVV10", "starting_structure": "a calculated one from the Alexandria database"}, "values": {"refractive_index_at_long_wavelengths": 1.64, "electronic_permittivity": 2.68, "refractive_index_at_589_nm": 1.69, "refractive_index_at_589_nm_by_polarisation": {"across c": 1.69, "along c": 1.7}, "birefringence_at_long_wavelengths": 0.061, "birefringence_at_589_nm": 0.012, "abbe_number": null, "onset_of_direct_absorption_at_1_per_μm_eV": 2.17, "onset_above_band_gap_eV": 0.43, "onset_of_direct_absorption_at_10_per_μm_eV": 5.54, "direct_absorption_at_589_nm_per_μm": 0.82, "efficiency_of_an_ideal_solar_cell_0.5_μm_thick_by_direct_absorption_percent": 19.4}, "ground_state": {"method": "r²SCAN+rVV10", "program": "dft", "energy_above_hull_meV_per_atom": 90, "magnetic_order": "none"}, "notes_on_the_results": {"notes": ["Every transition is moved up by 0.91 eV, which makes the least direct gap 1.74 eV, as in HSE06. That is also its band gap.", "The transition across r²SCAN+rVV10's least direct gap, at Γ, is weak: its Kane energy 2|p|²/m is 0.15 eV, as a mean over polarisations (0.00 across c and 0.44 along c). No transition at that point up to 3.0 eV higher has a mean Kane energy of 1 eV.", "Direct absorption that is under 1 per μm, but can still matter in a thick piece, begins at the least direct gap of 1.74 eV.", "Some polarisation reaches 1 per μm at 1.76 eV, and at 2.22 eV all of them do, a spread of 0.45 eV. By axis, it is first reached at 2.22 eV across c and 1.76 eV along c.", "Up to 9 eV, the mean ε₂, smoothed by 0.1 eV, has peaks of 1.4 at 6.2 eV and 2.8 at 8.6 eV.", "Light of 589 nm lies above the direct gap, so the index there is the real part of a complex one, which we haven't tested and which can change fast with the wavelength. The mean index doesn't rise from 656 nm to 486, where it is 1.69 and 1.67, so it has no Abbe number.", "Sunlight (AM1.5G) offers 21.4 mA/cm² above the band gap of 1.74 eV, of which a film 500 nm thick on a mirror, with no reflection at its front, absorbs 14.7. With only the radiative loss of a perfect absorber with that gap, a film's efficiency would be 19.4%. That is as uncertain as the absorption near the edge.", "The shift exceeds the gap that it corrects, so the strength of the absorption near the edge is uncertain.", "The remaining notes are on the crystal's structure and ground state.", "At its size, the gap in r²SCAN+rVV10 is typically 20 to 40% too narrow, by our tests, and can be under half the real one."]}, "run_times": {"this_property": ["HSE06 single point with band energies (5 atoms, 108 k-points, bands at 1 k-point): 15 s on 16 vCPUs (Intel Xeon).", "r²SCAN+rVV10 single point with independent-particle optics (5 atoms, 200 k-points, 100-point k-mesh for the optics, 48 bands, k·p interpolation between the k-points): 26 s on 4 vCPUs (Intel Xeon).", "r²SCAN+rVV10 single point with independent-particle optics (5 atoms, 200 k-points, 1 k-point for the optics, 9 empty bands): 15 s on 4 vCPUs (Intel Xeon).", "Together these used 6.7 vCPU-minutes."]}}